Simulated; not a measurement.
{"what": "Modifying a surface, as before an etch: added HF, on a rearranged form of amorphous HfO₂ with F", "coverage": "1 HF molecule in the cell, which is 0.8 per nm²", "series": "The coverage changes, through 1, 2, 4, 6 and 8 in the cell.", "method": "Plane-wave PAW DFT in our DFT code, with a smooth cutoff centred on 570 eV, a Γ-centred 2×2 mesh, a dipole correction, and Gaussian smearing of 0.02 eV, extrapolated to zero. Slabs and gases were relaxed in r²SCAN+rVV10. RPBE, rev-vdW-DF2 and HSE06 are single points on the r²SCAN+rVV10 structures and lattice, and of those only rev-vdW-DF2 has dispersion. The cell keeps the untreated lattice, so a modified layer can be strained. Energies have no zero-point, thermal or spin–orbit terms, and none is a barrier. Each slab's energy had a search for lower electronic states, spin-polarised ones included (a lighter one in HSE06). Each gas is the lowest of a few shapes, in each functional's own lowest spin, which needn't be the measured ground state.", "starting_surface": "Hf₂₈F₈H₆O₅₅, over 119.5 Å². The slab was cut from a glass that the learned potential PET-MAD-S 1.6 quenched from the melt, and that r²SCAN+rVV10 relaxed to zero stress. Its lower part is held, and carries three split water molecules. That potential placed the water, and annealed the slab, and r²SCAN+rVV10 then chose among several forms. The top's F atoms took the places of the hydroxyls from four split water molecules. This is one patch of 1.2 nm² of one glass, whose sites differ from each other and from other patches'. All that, and any count in its name, describes the surface as it was first made. A further search with nothing added, on learned potentials and then in DFT, found a rearranged form, which is the start here. Its energy against the first, in eV a cell, is -0.29 in r²SCAN+rVV10, -0.28 in RPBE and -0.23 in rev-vdW-DF2. Back bonds broken: 5 Hf–F and 4 Hf–O. New ones: 3 Hf–O and 4 Hf–F. A real surface needn't have this form.", "search": "Basin hopping with short anneals, on the learned potentials PET-MAD-XS and PET-MAD-S (1.6), which have no spin, tried 4,489 structures, with the added atoms on the surface, in its bonds and beneath it. The lowest from a search that began on the surface as it was first made was a start and a candidate too. The surface's own atoms could move, but none was added or lost. A structure didn't count if a molecule had come off (but for a hydride that hydrogen bonds hold), if two like added atoms had bonded, if one lay among the held atoms, or if it stood over 6 Å above the starting top. DFT calculated 17 of them and relaxed 11, with PET-MAD-S choosing the optimiser's steps. The lowest in this cell needn't be the real surface's form, nor one that it can reach.", "known_errors": "This surface's values haven't been checked against measurements. On elemental metals, r²SCAN+rVV10 overbound 14 measured adatoms by a mean 12% of their bonds (0.41 eV), and RPBE erred by 5%. Against nine measured enthalpies of reactions among main-group gases, the bare electronic energies were off by a mean 2% (0.16 eV) in r²SCAN+rVV10, 8% in RPBE, 5% in rev-vdW-DF2 and 2% in HSE06. Against four of tungsten's fluorides, which also lack spin–orbit coupling, r²SCAN+rVV10 overbound by a mean 7% (0.9 eV). Removal energies haven't been checked against measurements, and aren't etch rates. They can jump by several eV between coverages, with how well the hole heals. Of about 1,600 whose remaining atoms another calculation also reached, a fifth were over 10% lower with the rest in its lowest known form. RPBE's removal energies can be far below the others'. In one test each on Si, TiN and HfO₂, relaxing the slabs in RPBE at its own volume raised them by 1, 5 and 19% (up to 0.65 eV), which closed under a fifth of that difference. A second search, twice as hard and from another seed, ended over 0.05 eV a cell above or below the first in 3 of 78 plain overlayers, and in 33 of 76 rebuilt layers. Those 33 differed by a median 3% of the mean reaction energy (0.04 eV), and four by over 10%. On the same structures and one k-point, VASP differed from our DFT code by a mean 0.7% in both 173 reaction energies (0.01 eV) and 100 removal energies (0.03 eV).", "lowest_structure_in_r²SCAN+rVV10": "The added atoms lie on the surface, and break none of its back bonds. Still whole: 0 of the 1 HF.", "reaction_energies_eV (negative is downhill)": [{"reaction": "HF(g) → HF(surface, split or whole)", "mean_from_the_starting_surface": {"r²SCAN+rVV10": -1.43, "RPBE": -0.32, "rev-vdW-DF2": -1.1, "HSE06": -0.93}, "methods_on_its_sign": "they agree"}], "taking_off_an_atom": {"about": "The energy to take one atom of the surface into the gas, alone or with ligands from within 5 Å. PET-MAD-S ranked up to 12 unlike atoms that have enough within that reach, mostly with only their own and the nearest others, and DFT relaxed what the easiest of those left behind. That had no further search, so each value is an upper bound on its reaction's energy in this cell. A lone atom was taken from a modified site. Bonds and moves are net changes, since a like atom can drop into the hole. Only these products were tried.", "from_this_surface": [{"leaves_as": "HfF₄(g)", "its_unpaired_electrons_in_r²SCAN+rVV10": 0, "energy_eV": {"r²SCAN+rVV10": 4.97, "RPBE": 2.08, "rev-vdW-DF2": 4.0, "HSE06": 3.76}, "methods_on_the_sign": "they agree", "bonds_cut": {"Hf–O": 2, "Hf–F": 4}, "its_ligands": "It had 4 of its 4 ligands already.", "atoms_tried": 6, "largest_move_of_the_rest_Å": 1.82}]}, "the_modified_layer": {"about": "All in r²SCAN+rVV10, as means over each group. For the surface's own atoms, two numbers are the values before and after the modification. Bonds are judged by distance. A back bond joins two of the starting surface's atoms, other than H and terminal groups, and counts as broken once it's 25% longer or another atom has gone into it. ICOHP (more negative for a stronger covalent bond, and not a bond energy) and the bond order ICOBI come from our DFT code's own, still provisional projection, and compare only between bonds of the same elements. Bader's charges are left out where their basins are in doubt. Löwdin's depend on the projection, and show only trends. The starting surface already has atoms like the added ones, so which count as added, here and in the structure, goes only by matching their places, and differs from the net change. That also counts any contact that has only slipped across our limit for a bond, with hardly a move.", "added_atoms": [{"atoms": "1 F, bonded to 2 Hf", "height_over_those_Å": 0.43, "Bader_charge_e": -0.76, "Löwdin_charge_e": -0.43, "F–Hf": {"length_Å": 2.099, "ICOHP_eV": -4.07, "ICOBI": 0.41}}, {"atoms": "1 H, bonded to 1 O", "height_over_those_Å": -0.13, "Bader_charge_e": 0.6, "Löwdin_charge_e": 0.42, "H–O": {"length_Å": 0.963, "ICOHP_eV": -9.46, "ICOBI": 0.79}}], "net_change_in_the_count_of_F_atoms, by_their_bonds_to_atoms_other_than_H": {"F with 1": -1, "F with 2": 2}, "lowest_and_highest_added_atom_over_the_starting_top_Å": [-2.9, -2.55], "mean_distance_to_the_nearest_like_added_atom_Å": {"F": 10.82, "H": 10.82}, "the_surface's_atoms": [{"atoms": "2 Hf, bonded to 1 F of the added atoms", "rise_Å": -0.07, "Bader_charge_e": [2.74, 2.79], "change_of_Löwdin_charge_e": 0.04, "back_bonds_an_atom": {"before": 5.0, "kept": 5.0}, "kept_back_bonds": {"to": "F, O", "length_Å": [2.07, 2.129], "ICOHP_eV": [-5.14, -4.42], "ICOBI": [0.623, 0.528]}}, {"atoms": "1 O, bonded to 1 H of the added atoms", "rise_Å": -0.28, "Bader_charge_e": [-1.28, -1.28], "change_of_Löwdin_charge_e": -0.03, "back_bonds_an_atom": {"before": 2.0, "kept": 2.0}, "kept_back_bonds": {"to": "Hf", "length_Å": [1.942, 2.163], "ICOHP_eV": [-7.41, -4.28], "ICOBI": [0.971, 0.525]}}], "broken_back_bonds_in_the_cell": 0}, "levels_eV": {"about": "The edges are the highest filled and lowest empty levels on the mesh, from the vacuum over the top face. The whole slab's are often states of its untreated back, so the upper half's take only levels with a third or more of their weight above about the starting slab's middle, and can jump by 1 eV or more as a level crosses that share. They are a thin slab's, which may be surface states, and aren't the bulk's ionisation energy or electron affinity.", "edges": {"r²SCAN+rVV10": {"before": {"whole_slab": [-7.67, -3.36], "upper_half": [-7.68, -3.21]}, "after": {"whole_slab": [-7.43, -3.15], "upper_half": [-7.43, -3.13]}}, "HSE06": {"before": {"whole_slab": [-8.42, -2.99], "upper_half": [-9.11, -2.83]}, "after": {"whole_slab": [-8.16, -2.77], "upper_half": [-8.16, -2.77]}}}, "rise_of_the_vacuum_level_over_the_held_atoms'_potential": {"r²SCAN+rVV10": -0.24, "RPBE": -0.24, "rev-vdW-DF2": -0.23, "HSE06": -0.26}}, "other_structures": {"others_that_r²SCAN+rVV10_relaxed_to_within_0.01_to_0.2_eV_a_cell": 3, "some_with_other_sites_or_bonds (which needn't be the next lowest)": [{"r²SCAN+rVV10_energy_above_this_one_eV_a_cell": 0.08, "added_atoms": "1 F bonded to 1 Hf; 1 H bonded to 1 O. Broken bonds of the surface's own: 3. New ones: 1."}]}, "structure": {"about": "Relaxed in r²SCAN+rVV10, in Cartesian Å, and without its 58 deepest atoms.", "cell": [[11.045, 0.0, 0.0], [-0.301, 10.819, 0.0], [0.0, 0.0, 32.0]], "added": ["F 6.24 4.52 12.41", "H 5.08 7.57 12.06"], "others": ["F 4.56 5.37 14.71", "F 4.85 2.92 13.51", "F 2.86 6.57 13.24", "F 2.57 3.70 13.07", "Hf 4.27 4.97 12.89", "F 3.47 0.40 12.74", "F 6.53 0.13 12.67", "F 2.15 8.95 12.27", "F 0.04 7.87 12.26", "O 5.47 6.71 12.19", "Hf 4.93 1.58 11.99", "O 0.75 5.08 11.78", "Hf 1.88 6.91 11.45", "O 9.62 10.54 11.41", "O 8.96 6.70 11.27", "Hf 7.91 0.17 11.12", "O 3.19 5.34 11.11", "Hf 1.89 3.43 11.10", "Hf 7.07 5.94 11.07", "O 1.65 1.29 11.04", "O 6.60 1.95 11.00", "O 8.39 4.35 10.89", "O 3.95 2.92 10.87", "O 7.86 8.94 10.79", "Hf 2.35 10.27 10.74", "Hf 9.89 8.54 10.71", "Hf 10.22 5.17 10.60", "O 4.54 0.16 10.56", "O -0.01 3.15 10.20", "O 2.92 8.08 10.17", "O 8.90 1.67 10.15", "Hf 10.84 1.04 10.01", "O 0.30 6.95 9.96", "O 0.49 9.85 9.85", "O 5.94 4.50 9.72", "Hf 7.54 3.07 9.54", "O 6.68 10.54 9.44", "O 6.71 6.91 9.41", "O 2.14 3.98 9.12"]}, "run_times": ["r²SCAN+rVV10 relaxation of the starting surface in our DFT code, with other functionals' single points, 2 runs (97 atoms): 1,041 to 1,317 s each on 16 vCPUs (AMD EPYC, Intel Xeon 6975P-C).", "r²SCAN+rVV10 relaxations of a gas in our DFT code, with other functionals' single points, 2 runs (2 to 5 atoms): 202 to 1,851 s each on 8 vCPUs (AMD EPYC).", "relaxations with the treatment undone, on the learned potential PET-MAD-S (1.6): 47 s on 16 vCPUs (AMD EPYC).", "HSE06 single points in our DFT code, from r²SCAN+rVV10's states, 2 runs (97 to 99 atoms): 3,167 to 4,678 s each on 32 vCPUs (AMD EPYC 9755, Intel Xeon).", "basin hopping on the learned potentials PET-MAD-XS and PET-MAD-S (1.6), 2 runs (99 atoms): 986 to 1,421 s each on 16 vCPUs (AMD EPYC, Intel Xeon).", "r²SCAN+rVV10 relaxations of a coverage's candidates in our DFT code, with other functionals' single points (99 atoms): 7,999 s on 16 vCPUs (Intel Xeon).", "r²SCAN+rVV10 relaxations of the surfaces that products leave behind, in our DFT code, with other functionals' single points (94 atoms): 1,114 s on 16 vCPUs (Intel Xeon)."]}